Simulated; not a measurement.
{"formula": "Mg10AuBi4", "space_group": "I4/m", "property": "electric field gradients and quadrupole couplings", "method": {"name": "r²SCAN+rVV10", "program": "dft", "known_error": "These runs use's own PAW data, which differ from the ground state's."}, "notes": ["Spin–orbit coupling is left out, which can move the gradients at and beside Au and Bi. In our tests it moved some heavy elements' by next to nothing, and Bi's in Bi₂Se₃ by over half."], "caution": "Some of these results are doubtful; see the notes after them.", "values": {"sites": {"Mg1": {"Vzz_1e21_V_per_m2": -0.16, "asymmetry": 0.0, "isotope": "25Mg", "quadrupole_coupling_size_MHz": 0.765, "highest_NQR_line_MHz": 0.23}, "Mg2": {"Vzz_1e21_V_per_m2": -1.75, "asymmetry": 0.1, "isotope": "25Mg", "quadrupole_coupling_size_MHz": 8.41, "highest_NQR_line_MHz": 2.52}, "Au": {"Vzz_1e21_V_per_m2": 0.64, "asymmetry": 0.0, "isotope": "197Au", "quadrupole_coupling_size_MHz": 8.5, "highest_NQR_line_MHz": 4.25}, "Bi": {"Vzz_1e21_V_per_m2": 4.19, "asymmetry": 0.51, "Vzz_axis": "at right angles to c", "isotope": "209Bi", "quadrupole_coupling_size_MHz": 42.8, "highest_NQR_line_MHz": 6.98}}}, "structure": {"cell": {"a": 10.872, "c": 6.771}, "sites": [["Mg", "4d", 0, 0.5, 0.25], ["Mg", "16i", 0.089, 0.1807, 0.2287], ["Au", "2a", 0, 0, 0], ["Bi", "8h", 0.1989, 0.3981, 0]], "relaxed_in": "r²SCAN+rVV10", "starting_structure": "a calculated one from the Alexandria database"}, "ground_state": {"method": "r²SCAN+rVV10", "program": "dft", "energy_above_hull_meV_per_atom": 39, "magnetic_order": "none"}, "notes_on_the_results": {"notes": ["The gradients are for atoms at rest. Vzz is the tensor's principal value of largest size. A coupling is the size of eQVzz/h, for the isotope's tabulated quadrupole moment Q (Stone, IAEA, INDC(NDS)-0833, 2021, and for Bi arXiv:2503.19488). A site's number counts its element's sites in the structure's order.", "By Löwdin's projections in the DFT code, Bi's p orbital along the axis of Vzz holds 1.63 electrons, and the two across it 1.66 each on average. These counts move charge from anions to cations, so they compare only between sites with like neighbours, and to about 0.03 electron. In our tests an imbalance of under 0.2 electron followed the gradient poorly.", "The gradient at Au is less sure than the known error says. Those of linear gold(I) were 11 to 38% too small, and those of square-planar gold(III) up to 1.9 mm/s off, most of all where the measured one is near zero.", "At Mg1, Mg2 and Au, a coarser mesh of k-points may change the gradient by up to a quarter, or by 0.04 × 10²¹ V/m² where it is small.", "The remaining notes are on the crystal's structure and ground state.", "The ground state's Fermi level lies about 0.5 eV above a gap of about 0.5 eV, with 1 electron between them for every 15 atoms."]}, "run_times": {"this_property": ["r²SCAN+rVV10 single point with electric field gradients (15 atoms, 500 k-points): 3.0 min on 4 vCPUs (Intel Xeon).", "r²SCAN+rVV10 single point with electric field gradients on a coarser k-mesh as a check (15 atoms, 256 k-points): 67 s on 4 vCPUs (Intel Xeon).", "r²SCAN+rVV10 single point (15 atoms, 256 k-points): 21 s on 16 vCPUs (AMD EPYC).", "Together these used 22 vCPU-minutes."]}}